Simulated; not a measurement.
{"formula": "CdTe0.371Se0.629", "space_group": "F-43m", "property": "random alloy", "of": {"alloy": "CdTe1-xSex", "x": 0.629}, "method": {"name": "r²SCAN+rVV10 on a special quasirandom cell of 70 atoms, at 0 K and without the entropy of mixing; the gap is HSE06's without spin–orbit coupling, self-consistent on one k-point, plus what a dense mesh adds in the end members, and with degenerate band edges averaged", "program": "The DFT code, and icet 4.0 for the arrangement", "known_error": "In our tests on 14 alloys of tetrahedral semiconductors, the gap (with spin–orbit coupling, where that was calculated) was on average 0.2 eV narrower than the measured one (mostly at low temperature); outside the nitrides the bowing was on average 0.1 eV off, and usually too small; and six alloys' interaction parameters lay on average 0.03 eV from those fitted to phase diagrams, usually above."}, "notes": ["The distances are means over each shared site's 4 nearest atoms.", "The formation energy is relative to hcp Cd, trigonal Se and trigonal Te.", "Our list of phases has no other structure of this formula, so none was compared."], "values": {"band_gap_eV": 1.43, "band_gap_with_spin_orbit_eV": 1.25, "gap_type": "direct", "valence_top_at": "Γ", "conduction_bottom_at": "Γ", "bowing_at_this_x_eV": 0.5, "bowing_with_spin_orbit_eV": 0.55, "end_members_gaps_in_this_structure_eV": {"CdTe": 1.57, "CdSe": 1.52}, "mixing_energy_meV_per_atom": 9.3, "interaction_parameter_eV_per_shared_site": 0.079, "formation_energy_eV_per_atom": -0.639, "density_g_per_cm3": 5.69, "volume_Å3_per_atom": 30.55, "volume_above_vegards_law_percent": -0.2, "mean_nearest_neighbour_distances_Å": {"Cd–Te": 2.8, "Cd–Se": 2.65}}, "structure": {"cell": {"a": 6.253}, "sites": [["Cd", "4a", 0, 0, 0], [{"Te": 0.371, "Se": 0.629}, "4c", 0.25, 0.25, 0.25]], "relaxed_in": "r²SCAN+rVV10", "starting_structure": "one between the relaxed CdTe and CdSe, both begun in the structure of CdTe, which is a measured one from the Crystallography Open Database"}, "ground_state": {"method": "r²SCAN+rVV10", "program": "dft", "energy_above_hull_meV_per_atom": 9}, "notes_on_the_results": {"notes": ["The gap with spin–orbit coupling is HSE06's, less the 0.18 eV that the coupling takes from r²SCAN+rVV10's gap in this cell.", "The structure is the supercell's average, in CdTe's symmetry, and the atoms lie up to 0.25 Å from its sites. A learned potential took the relaxation's first steps, and DFT finished it."]}, "run_times": {"this_property": ["r²SCAN+rVV10 single point, 7 runs (2 atoms): from 3 s (8×8×8 k-mesh) to 13 s (5×5×5 k-mesh) on 4 vCPUs, summing to 53 s.", "r²SCAN+rVV10 relaxation, 2 runs (2 atoms): 12 s (5×5×5 k-mesh, 5 steps) and 19 s (7×7×7 k-mesh, 4 steps) on 4 vCPUs (Intel Xeon).", "r²SCAN+rVV10 relaxation (70 atoms, 2×2×2 k-mesh, 4 steps): 15 min on 16 vCPUs (Intel Xeon).", "r²SCAN+rVV10 single point with band energies, 6 runs (2 atoms): from 2 s (5×5×5 k-mesh, bands at 2 k-points) to 4 s (35 k-points, bands at 2 k-points) on 4 vCPUs, summing to 19 s.", "r²SCAN+rVV10 single point with band energies (70 atoms, 1 k-point, bands at 1 k-point): 65 s on 16 vCPUs (AMD EPYC).", "r²SCAN+rVV10+SOC single point with band energies, 4 runs (2 atoms): from 7 s (35 k-points, bands at 2 k-points) to 15 s (5×5×5 k-mesh, bands at 6 k-points) on 4 vCPUs, summing to 44 s.", "r²SCAN+rVV10+SOC single point with band energies (70 atoms, 1 k-point, bands at 1 k-point): 35 min on 16 vCPUs (AMD EPYC).", "The learned potential PET-MAD, relaxations of the shaken end members, with the choice of their supercell (70 atoms): 28 s on 4 vCPUs (Intel Xeon).", "HSE06 single point with band energies, 4 runs (2 atoms, bands at 2 k-points): from 7 s (6×6×6 k-mesh) to 18 s (35 k-points) on 16 vCPUs (AMD EPYC), summing to 41 s.", "icet and the learned potential PET-MAD, search for a special quasirandom structure, and its relaxation to start DFT from (70 atoms): 24 s on 4 vCPUs (Intel Xeon).", "HSE06 single point with unfolded bands (70 atoms, 1 k-point, bands at 1 k-point): 16 min on 32 vCPUs (Intel Xeon).", "Together these used 23 vCPU-hours.", "Of these, the runs added for a random alloy's supercell used 23 vCPU-hours.", "Its runs, timed or not, include those on its pure end members."]}}